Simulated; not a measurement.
{"formula": "K2Pa2S5", "space_group": "Cmce", "property": "relaxed structure and formation energy", "method": {"name": "r²SCAN+rVV10", "program": "dft", "known_error": "On compounds of Pa to Cm in our tests, with or without rVV10, it missed over 50 measured formation enthalpies by 0.07 to 0.08 eV per atom and 147 volumes by 2.2% on average. Its competing phases and elements may have used any of our builds. Put on one zero, their energies agreed within 0.13 meV per atom in nine of ten, but about one magnetic run in fifty ended in another state."}, "notes": ["A learned potential took the relaxation's first steps, and DFT finished it. No distortion of lower symmetry was looked for, except any that an order of spins or orbitals brings, so the crystal may be unstable against one.", "The values with spin–orbit coupling rest on a further run, with no atom moved and the spins started along c. All the others leave it out. With Pa to Cm we haven't tested the coupling's effect on the formation energy against measurement, and it can differ much between functionals and between programs.", "The hull is built from a list of measured and predicted phases of these elements, in the same method. Most of those were relaxed by a learned potential and then loosely by DFT, which in a few left the potential's cell as it was.", "In our tests the cohesive energies of Th to Cm missed by up to 1 eV per atom.", "A label such as S1 counts that element's sites, in the structure's order.", "The formation energy is relative to bcc K, tetragonal Pa and orthorhombic S₈.", "Our list of phases has no other structure of this formula, so none was compared.", "Few compounds of Pa have been made, so a missing competing phase is likelier than usual.", "A partly filled 5f shell has several states in r²SCAN, and a calculation can end in one that is up to 0.1 eV per atom above the lowest, with another gap and another ranking of the magnetic orders.", "The moments on protactinium are the spins alone, without the orbital moment, which opposes the spin and is usually as large or larger. The real moments on protactinium, and their order, may be quite different, or they may vanish.", "Protactinium has no stable isotope, so this crystal is radioactive.", "Its two gaps alone don't show whether spin–orbit coupling has inverted the bands.", "r²SCAN+rVV10 can choose the wrong magnetic order, or give one to a crystal that really has none."], "caution": "Some of these results are doubtful; see the notes after them.", "structure": {"cell": {"a": 15.268, "b": 7.602, "c": 7.606}, "sites": [["K", "8d", 0.2069, 0, 0], ["Pa", "8f", 0, 0.1594, 0.3405], ["S", "4a", 0, 0, 0], ["S", "16g", 0.114, 0.1468, 0.6465]], "relaxed_in": "r²SCAN+rVV10", "before_relaxation": {"source": "a calculated one from the Alexandria database", "space_group": "Cmce", "cell": {"a": 15.516, "b": 7.636, "c": 7.643}, "sites": [["K", "8d", 0.2061, 0, 0], ["Pa", "8f", 0, 0.1606, 0.3394], ["S", "4a", 0, 0, 0], ["S", "16g", 0.1115, 0.1449, 0.6448]]}}, "values": {"formation_energy_eV_per_atom": -1.851, "energy_above_hull_meV_per_atom": 0, "cohesive_energy_eV_per_atom": 5.29, "band_gap_eV": 0.12, "gap_is_direct": false, "least_direct_gap_eV": 0.25, "density_g_per_cm3": 5.27, "volume_Å3_per_atom": 24.52, "magnetic_order": "ferromagnetic", "kind_of_order_is_decided_in_this_method": false, "net_moment_μB_per_formula_unit": 2.0, "formation_energy_with_spin_orbit_eV_per_atom": -1.856, "band_gap_with_spin_orbit_eV": 0.12, "dimensions_of_bonding": 3, "is_polar": false, "nearest_neighbours_Å": {"Pa–S": 2.72, "K–S": 3.16}, "neighbours": {"K": "7 S (3 at 3.16, 2 at 3.23 and 2 at 3.24 Å)", "Pa": "8 S (2 at 2.72, 2 at 2.86 and 4 at 2.91 Å) and 1 Pa at 3.43 Å", "S1": "4 Pa at 2.86 Å and 2 K at 3.16 Å", "S2": "3 Pa (1 at 2.72 and 2 at 2.91 Å) and 3 K (1 at 3.16, 1 at 3.23 and 1 at 3.24 Å)"}, "lowest_mixture_of_other_formulas": [{"formula": "K2PaS3", "space_group": "C2/m", "share_of_atoms": 0.564, "formation_energy_eV_per_atom": -1.804, "structure_is_from": "Alexandria"}, {"formula": "KPa2S5", "space_group": "P2_1/c", "share_of_atoms": 0.274, "formation_energy_eV_per_atom": -1.89, "structure_is_by_analogy": true}, {"formula": "Pa7S12", "space_group": "P-6", "share_of_atoms": 0.162, "formation_energy_eV_per_atom": -1.94, "structure_is_by_analogy": true}], "energy_above_that_mixture_meV_per_atom": -2}, "notes_on_the_results": {"notes": ["Through its 8 S, Pa shares faces with 5 Pa, and corners with 2 Pa. That count leaves out K.", "The relaxed crystal is itself among the listed phases, one from Alexandria.", "The magnetic order is undecided, since the lowest states are too close to rank with confidence.", "The band gap is indirect, from the zone-boundary point k = (1, 0, 0) to a point near k = (0, 0.6, 0.4). Both edges of the gap belong to the majority spin. The least direct gap within one spin lies at the zone-boundary point k = (1, 0, 0). r²SCAN puts the filled 5f levels of protactinium too high and the empty ones too low, so the real gap may be much wider than r²SCAN's. Here k is in the reciprocal axes of the conventional cell."]}, "run_times": {"relaxation_and_ground_state": ["The learned potential PET-MAD, first guess at the structure, which DFT may not use (18 atoms): 15 s on 4 vCPUs (AMD EPYC).", "r²SCAN+rVV10 single point, 2 runs (18 atoms): 30 s (48 k-points, light settings) and 44 s (3×3×3 k-mesh, spin-polarised) on 4 vCPUs (Intel Xeon).", "r²SCAN+rVV10 single point, 18 runs (spin-polarised): from 9 s (18 atoms, 4×4×4 k-mesh, light settings) to 3.8 min (72 atoms, 16 k-points, light settings) on 16 vCPUs, summing to 11 min.", "r²SCAN+rVV10 relaxation, 2 runs (spin-polarised): 23 s (18 atoms, 90 k-points, 5 steps) and 81 s (36 atoms, 24 k-points, 6 steps) on 16 vCPUs (AMD EPYC).", "r²SCAN+rVV10 single point with band energies, 3 runs (18 atoms, spin-polarised): from 11 s (36 k-points, bands at 14 k-points) to 24 s (144 k-points, bands at 15 k-points) on 16 vCPUs (AMD EPYC), summing to 57 s.", "r²SCAN+rVV10+SOC single point with band energies, 2 runs (18 atoms, 36 k-points): 32 s (bands at 14 k-points) and 37 s (with a search for the band edges over many further k-points) on 16 vCPUs (AMD EPYC).", "Together these used 4.0 vCPU-hours."]}}